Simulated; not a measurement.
{"what": "The least recoil energy that knocks Zr off a surface, as in sputtering and in the ion step of plasma atomic layer etching", "surface": "hydroxylated monoclinic ZrO₂(-111), with 4.5 bridging OH per nm²", "kick": "It's given to the Zr atom, along the outward normal.", "series": "Other records change the material, its ending, the modifier, its coverage, the kicked atoms or the angle.", "method": "Born–Oppenheimer molecular dynamics in plane-wave PAW DFT, with r²SCAN in VASP, a cutoff of 400 eV and no dipole correction. It has Γ alone, Gaussian smearing of 0.08 eV, whose free energy it follows, and the PAW files H, O and Zr_sv.", "search": "The kicked atoms are given one common velocity, and the rest start still, at 0 K. Velocity Verlet moves them on VASP's forces, with no thermostat and a time step that keeps each move under about 0.1 Å. As bonds stretch, the electrons are solved again from spin-polarised starts, and a lower state is taken. A trial near the threshold then goes back to about where that state became the lower. The energy that it still gains is added to the outward motion of the kicked atoms and their ligands. A trial ends once the leading atom has turned back, or has come clear, with whatever it carries, by 2.5 Å more than the covalent radii's sum and at least 4 Å, or by 0.8 Å less once it's over the whole slab and pulled by under 0.2 eV/Å. One that does neither in 1.6 ps or 700 steps, or that nears the slab's next image, counts as not leaving. One that is clear counts as leaving if it has energy to spare. That is its kinetic energy along the normal, less the binding that remains and the numerical drift of the total energy, of which a hot molecule, or one with atoms that weren't kicked, is charged only its rise's share. The binding comes from the slab and the fragment calculated apart, each neutral and as it stands. Kicks are tried until one that takes it off and one that doesn't lie within 6%. That assumes that a stronger kick never does less, which can fail where the atom runs into others or can take them with it. Where that seemed likely, a weaker kick was tried too.", "limits": "This is one site and one direction, and counts only the first flight. What leaves is taken to be neutral, and the electrons stay in their lowest state that was found. Their total spin is free to change, which a real flight may be too quick for, and would then cost more. There are no vibrations, which would spread the threshold, and no spin–orbit coupling, which would lower it for a heavy open-shell atom. It isn't the ion energy at which sputtering begins, since an ion passes on only part of its energy, and that has to be turned outwards.", "check_against_measurements": "Three thresholds in r²SCAN were checked against electron-beam damage. A threshold's largest part is the energy to free an atom, which was checked by 24 elements' cohesive energies, without zero-point or spin–orbit terms. In r²SCAN those are a mean of 0.36 eV (6%) off, and the differences between elements 0.51 eV (25%), of which 94% have the right sign. The three thresholds meet the marks that were set beforehand, and those differences miss theirs, of 20%. Neither check has a surface of this sort, so it's unchecked.", "slab": "Zr₃₆H₁₂O₇₈, over 133 Å². The slab was cut from the bulk crystal, with 3 trilayers, of which the lowest is held. Water was split on it, at places that were sought with the learned potential PET-MAD and ranked in r²SCAN+rVV10. Its back has the same ending, which is held too. Every OH bridges two Zr, whereas half of those on the like face of HfO₂ are terminal, so the two differ in their sites as well as their cation. Its lattice is r²SCAN+rVV10's, from our DFT code. Its free atoms were relaxed in r²SCAN in VASP, to a largest force of 0.03 eV/Å.", "threshold_in_r²SCAN": {"eV": 22.0, "between_eV": [21.8, 23.0], "found": "where the spare energy vanishes, by interpolation", "the_Zr_leaves_just_above_it_as": "ZrO₂", "note": "After a kick of 21.8 eV, ZrO₂ comes clear, but too slowly along the normal to get away. It then still has 1.5 eV of sideways motion, and wasn't followed further, so it might bounce off, and a kick under this threshold remove it in the end."}, "the_kicked_atoms": {"about": "In r²SCAN, before the kick. Bonds are judged by distance, up to 1.25 times the covalent radii's sum, but none is counted between a compound's cations, and only one for an H on a non-metal. Bader's charges scatter by about 0.1 e between like atoms.", "kicked_mass_Da": 91.2, "depth_of_the_Zr_under_the_highest_atom_Å": 2.05, "bonds_to_the_rest_Å": {"Zr–O": [1.98, 2.05, 2.09, 2.1, 2.22, 2.32]}, "Bader_charges_e": {"the_kicked_Zr": 2.61, "mean_of_the_atoms_that_hold_it": {"O": -1.32}}, "the_slab's_gap_on_these_k_points_eV": 4.43}, "frozen_removal_energy": {"about": "The energy to take the kicked atoms far away with every atom frozen, theirs and the slab's, as single points on the r²SCAN structure. The slab and the free atoms are each neutral, and each the lowest that a few starting spins led to. The other methods start from r²SCAN's electronic states, and only rVV10 has long-range dispersion. Nothing relaxes, so it's more than a desorption energy.", "eV": {"r²SCAN": 23.43, "r²SCAN+rVV10": 23.78, "PBEsol": 24.1, "RPBE": 21.7, "HSE06": 23.75}, "the_methods": "agree that it costs energy", "spread_eV": 2.41, "spread_%_of_r²SCAN's": 10.3, "moments_in_r²SCAN_μB": {"free Zr": 4, "the slab that is left": 4.0}, "note": "That is r²SCAN's lowest state of the free atom, but the real one's has 2 unpaired electrons, by ASE's table."}, "trials_in_r²SCAN": [{"kick_eV": 21.8, "outcome": "ZrO₂ comes clear, but would fall back", "after_fs": 293, "steps_calculated": 225, "highest_rise_Å": 5.83, "binding_that_remains_eV": 0.15, "spare_eV": -0.14, "drift_of_the_total_energy_%_of_the_kick": 4.2}, {"kick_eV": 23.0, "outcome": "ZrO₂ leaves", "after_fs": 217, "steps_calculated": 166, "highest_rise_Å": 5.47, "binding_that_remains_eV": -0.04, "spare_eV": 0.71, "drift_of_the_total_energy_%_of_the_kick": 3.3}, {"kick_eV": 24.27, "outcome": "ZrO₂ leaves", "after_fs": 195, "steps_calculated": 154, "highest_rise_Å": 5.51, "binding_that_remains_eV": 0.26, "spare_eV": 1.07, "drift_of_the_total_energy_%_of_the_kick": 3.4}, {"kick_eV": 26.88, "outcome": "ZrO₂ leaves", "after_fs": 167, "steps_calculated": 157, "highest_rise_Å": 5.59, "kinetic_energy_along_the_normal_eV": 3.45, "binding_that_remains_eV": 0.08, "spare_eV": 3.09, "drift_of_the_total_energy_%_of_the_kick": 2.7}, {"kick_eV": 33.11, "outcome": "ZrO₂ leaves", "after_fs": 121, "steps_calculated": 111, "highest_rise_Å": 5.17, "kinetic_energy_along_the_normal_eV": 8.33, "binding_that_remains_eV": -0.01, "spare_eV": 8.07, "drift_of_the_total_energy_%_of_the_kick": 1.6}], "the_slowest_flight_that_left": {"about": "In r²SCAN, after the kick of 23.0 eV. The rise, the kinetic energy and the pull are along the normal, for the centre of mass of the kicked atoms with any ligands that hung on them, less any that have broken away. Their moment is that within the PAW spheres, which hold only part of it.", "columns": ["fs", "rise_Å", "kinetic_energy_eV", "the_cell's_potential_energy_eV", "pull_back_eV_per_Å", "moment_μB"], "rows": [[7.85, 0.54, 21.01, 1.94, 5.41, 0.0], [16.21, 1.07, 17.74, 4.75, 6.98, 0.0], [23.68, 1.51, 14.32, 6.97, 8.7, 0.0], [34.18, 2.03, 9.32, 9.18, 10.29, 0.0], [47.68, 2.54, 4.59, 11.57, 5.96, 0.0], [64.18, 3.02, 3.43, 13.15, 5.58, 0.0], [90.88, 3.5, 0.72, 13.36, 0.67, 0.0], [131.77, 4.01, 0.99, 13.92, 2.64, 0.0], [166.27, 4.52, 2.26, 14.81, 0.15, 0.0], [192.8, 5.0, 1.64, 15.7, -2.62, 0.0]], "hardest_pull_eV_per_Å": 10.37, "at_a_rise_of_Å": 2.16, "as_ZrO₂_comes_clear": {"angle_from_the_normal_deg": 50, "kinetic_energy_of_its_sideways_motion_eV": 1.3, "kinetic_energy_of_its_rotation_and_vibration_eV": 1.9, "kinetic_energy_of_the_slab_eV": 4.56, "largest_move_of_an_atom_of_the_slab_Å": 3.04}}, "least_energy_of_a_particle_that_could_give_the_kick": {"about": "By the kinematics of one elastic head-on collision, from the r²SCAN threshold. They hold only for one direct hit from behind the atom, as by an electron that has crossed a thin foil, and aren't thresholds for a plasma's ions.", "an_ion_eV": {"He": 137.0, "Ne": 37.1, "Ar": 26.0, "Kr": 22.0, "Xe": 22.7}, "an_electron_keV": 582.0}, "tests_of_the_method": {"The frozen removal energy in r²SCAN on a shifted 2×2 mesh": {"eV": 23.45, "difference_eV": 0.02, "difference_%": 0.1}}, "structure": {"about": "In Å, with atoms counted from 0.", "cell": [[11.97, 0.0, 0.0], [-4.981, 11.115, 0.0], [0.0, 0.0, 24.4]], "symbols": ["H", "H", "H", "H", "H", "H", "O", "O", "O", "O", "O", "O", "O", "O", "O", "O", "O", "O", "O", "O", "O", "Zr", "Zr", "Zr", "Zr", "Zr", "Zr", "Zr", "Zr", "Zr", "O", "O", "O", "Zr", "Zr", "Zr", "O", "O", "O", "O", "O", "O", "O", "O", "O", "O", "O", "O", "O", "O", "O", "O", "O", "O", "Zr", "Zr", "Zr", "O", "O", "O", "Zr", "Zr", "Zr", "Zr", "Zr", "Zr", "O", "O", "O", "Zr", "Zr", "Zr", "O", "O", "O", "O", "O", "O", "O", "O", "O", "O", "O", "O", "O", "O", "O", "O", "O", "O", "Zr", "Zr", "Zr", "O", "O", "O", "Zr", "Zr", "Zr", "Zr", "Zr", "Zr", "Zr", "Zr", "Zr", "O", "O", "O", "O", "O", "O", "O", "O", "O", "O", "O", "O", "O", "O", "O", "H", "H", "H", "H", "H", "H"], "positions": [[0.808, 9.414, 2.0], [6.455, 5.707, 2.001], [0.136, 2.003, 2.001], [1.79, 6.416, 2.131], [7.439, 2.71, 2.131], [-3.862, 10.115, 2.135], [-0.314, 2.757, 2.399], [6.005, 6.461, 2.4], [0.357, 10.167, 2.4], [2.297, 7.037, 2.664], [7.946, 3.331, 2.665], [-3.355, 10.739, 2.665], [5.014, 4.129, 3.315], [10.665, 0.424, 3.316], [-0.636, 7.834, 3.316], [2.496, 4.404, 3.561], [-3.154, 8.109, 3.562], [8.146, 0.699, 3.563], [4.15, 0.677, 3.63], [4.819, 8.087, 3.63], [-1.501, 4.382, 3.631], [-1.617, 9.764, 3.648], [9.684, 2.355, 3.648], [4.033, 6.059, 3.648], [3.741, 2.632, 4.046], [-1.91, 6.337, 4.046], [4.411, 10.042, 4.046], [0.575, 3.813, 4.1], [6.226, 0.108, 4.101], [6.894, 7.518, 4.101], [1.75, 2.014, 4.175], [8.07, 5.719, 4.178], [2.42, 9.424, 4.178], [6.821, 4.106, 4.405], [0.501, 0.4, 4.405], [1.17, 7.811, 4.405], [0.24, 5.845, 4.743], [6.559, 9.55, 4.743], [5.89, 2.14, 4.743], [-0.659, 2.231, 5.026], [5.661, 5.936, 5.027], [0.01, 9.641, 5.027], [-2.731, 10.48, 5.24], [8.57, 3.07, 5.241], [2.919, 6.775, 5.241], [4.465, 10.419, 5.997], [-1.855, 6.714, 5.997], [3.795, 3.009, 5.997], [7.355, 7.607, 6.33], [6.686, 0.197, 6.331], [1.035, 3.902, 6.33], [0.244, 0.317, 6.552], [0.914, 7.727, 6.552], [6.564, 4.022, 6.552], [6.232, 9.444, 6.855], [5.562, 2.034, 6.855], [-0.088, 5.739, 6.855], [-1.403, 4.168, 7.028], [4.916, 7.873, 7.028], [4.247, 0.463, 7.028], [6.038, 6.047, 7.185], [0.388, 9.752, 7.185], [-0.282, 2.342, 7.185], [-2.682, 10.965, 7.275], [8.619, 3.555, 7.274], [2.968, 7.26, 7.275], [-1.559, 9.136, 7.429], [9.742, 1.726, 7.429], [4.092, 5.431, 7.429], [8.426, 0.157, 7.603], [2.776, 3.862, 7.603], [-2.874, 7.567, 7.602], [1.774, 1.873, 7.906], [2.444, 9.283, 7.906], [8.094, 5.578, 7.906], [-3.998, 9.406, 8.131], [7.303, 1.996, 8.131], [1.652, 5.701, 8.131], [5.214, 10.293, 8.46], [4.544, 2.883, 8.46], [-1.106, 6.588, 8.46], [-0.231, 2.83, 9.221], [6.089, 6.534, 9.221], [0.439, 10.239, 9.221], [-2.307, 11.07, 9.421], [8.994, 3.661, 9.421], [3.344, 7.366, 9.421], [-3.204, 7.459, 9.711], [8.097, 0.049, 9.711], [2.446, 3.754, 9.711], [1.526, 1.781, 10.051], [2.195, 9.191, 10.051], [7.846, 5.486, 10.051], [0.27, 0.177, 10.303], [6.59, 3.882, 10.302], [0.94, 7.587, 10.302], [7.767, 2.085, 10.36], [-3.534, 9.495, 10.36], [2.117, 5.789, 10.36], [5.272, 10.668, 10.407], [4.602, 3.258, 10.407], [-1.048, 6.963, 10.407], [-1.35, 3.539, 10.822], [4.97, 7.244, 10.822], [-0.681, 10.949, 10.822], [4.187, 5.218, 10.828], [9.838, 1.513, 10.828], [-1.463, 8.922, 10.828], [6.513, 8.902, 10.905], [5.844, 1.492, 10.905], [0.193, 5.197, 10.906], [3.324, 1.764, 11.148], [3.994, 9.174, 11.148], [-2.326, 5.468, 11.148], [1.067, 9.977, 11.793], [6.717, 6.272, 11.793], [0.397, 2.567, 11.793], [-2.646, 10.549, 12.066], [8.654, 3.14, 12.066], [3.004, 6.845, 12.067], [1.577, 10.601, 12.327], [7.227, 6.896, 12.327], [0.907, 3.192, 12.327], [2.548, 7.601, 12.46], [8.198, 3.897, 12.46], [1.878, 0.191, 12.46]], "held_atoms": [0, 1, 2, 3, 4, 5, 6, 7, 8, 9, 10, 11, 12, 13, 14, 15, 16, 17, 18, 19, 20, 21, 22, 23, 24, 25, 26, 27, 28, 29, 30, 31, 32, 33, 34, 35, 36, 37, 38, 39, 40, 41, 42, 43, 44], "kicked_atoms": [99], "direction_of_the_kick": [0, 0, 1], "moves_of_over_0.2_Å_by_the_end_of_the_trial_at_23.0_eV": {"O 67": [-0.04, 0.09, 0.22], "Zr 69": [0.18, -0.06, 0.1], "O 79": [0.05, 0.12, 0.19], "O 82": [-0.11, -0.27, 0.33], "O 83": [-0.12, -0.06, 0.23], "O 84": [0.02, 0.14, 0.26], "O 85": [-0.01, 0.24, 0.08], "O 86": [-0.09, -0.02, 0.24], "Zr 92": [0.01, -0.04, 0.23], "O 93": [-0.08, 0.0, 0.31], "O 95": [-0.04, 0.12, 0.48], "Zr 96": [-0.19, 0.01, -0.2], "Zr 97": [-0.24, -0.05, 0.9], "Zr 98": [-0.2, 0.0, -0.2], "Zr 99": [0.35, -1.59, 5.47], "Zr 100": [-0.05, 0.16, 0.22], "Zr 101": [-0.12, 0.27, 0.27], "Zr 102": [0.1, 0.2, -0.11], "Zr 103": [0.03, -0.06, 0.24], "Zr 104": [-0.06, 0.15, 0.17], "O 105": [-0.39, 0.22, 0.42], "O 106": [2.41, -3.78, 4.86], "O 107": [-0.27, 0.05, 0.66], "O 108": [0.23, -0.67, 0.79], "O 111": [-0.03, 0.17, 0.15], "O 112": [1.06, -1.77, 4.92], "O 113": [-0.03, 0.05, 0.21], "O 114": [0.04, 0.17, 0.16], "O 115": [-0.26, -0.5, 0.24], "O 116": [-0.31, -0.05, -0.01], "O 117": [-0.21, 0.17, 0.57], "O 118": [0.59, -1.11, -0.6], "O 119": [0.87, 2.17, -0.45], "H 120": [-0.5, -0.91, 0.48], "H 121": [-0.39, -0.71, 0.5], "H 122": [-1.19, -1.56, -0.39], "H 123": [1.29, 1.71, 0.08], "H 124": [1.3, -2.69, -0.55], "H 125": [-0.2, 0.12, 0.65]}}, "run_times": ["r²SCAN relaxation in VASP (126 atoms): 1,165 s on 32 vCPUs (AMD EPYC).", "single point in VASP (r²SCAN), 9 runs (123 to 126 atoms): 153 to 2,116 s each on 32 vCPUs (AMD EPYC, Intel Xeon).", "single points of a free atom or molecule in VASP, in several spin states (r²SCAN), 6 runs (1 to 3 atoms): 103 to 1,186 s each on 16 vCPUs (AMD EPYC, Intel Xeon).", "a leg of a r²SCAN trajectory in VASP, 20 runs (126 atoms): 389 to 5,430 s each on 32 vCPUs (AMD EPYC, Intel Xeon).", "single points in VASP (r²SCAN, r²SCAN+rVV10, PBEsol, RPBE), 2 runs (125 to 126 atoms): 347 to 620 s each on 32 vCPUs (AMD EPYC).", "single points of a free atom or molecule in VASP, in several spin states (r²SCAN, r²SCAN+rVV10, PBEsol, RPBE) (1 atoms): 1,006 s on 16 vCPUs (AMD EPYC).", "r²SCAN single point in VASP, with Bader's charges by critic2 (126 atoms): 191 s on 32 vCPUs (AMD EPYC).", "single points in VASP (r²SCAN, HSE06), 2 runs (125 to 126 atoms): 1,180 to 3,044 s each on 32 vCPUs (AMD EPYC, Intel Xeon).", "single points of a free atom or molecule in VASP, in several spin states (r²SCAN, HSE06) (1 atoms): 779 s on 16 vCPUs (Intel Xeon)."]}